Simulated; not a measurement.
{"formula": "Ti4VSi3", "space_group": "I4/mcm", "property": "plasma frequency and Fermi velocity", "method": {"name": "r²SCAN", "program": "The DFT code and BoltzTraP2 26.3.1", "known_error": "In our tests on 28 metals, its plasma frequencies missed the measured ones by 13% in the median and were mostly too high, most of all in the magnets Fe and FeSn, at 1.7 and 2.6 times the measured."}, "notes": ["BoltzTraP2 interpolated the bands from 1595 irreducible k-points. The sums over the Fermi surface are at 300 K, without spin–orbit coupling. The plasma frequency is Drude's, unscreened. All electrons are taken to have one mean free path λ, which isn't calculated. Correlations that make electrons heavier are left out."], "values": {"plasma_frequency_eV": 2.53, "rms_fermi_velocity_1e5_m_per_s": 2.33, "resistivity_times_mean_free_path_1e-16_ohm_m2": 19.2, "lowest_plasma_frequency_eV": 1.96, "highest_plasma_frequency_eV": 3.39, "resistivity_times_mean_free_path_along_best_axis_1e-16_ohm_m2": 11.5, "resistivity_times_mean_free_path_along_worst_axis_1e-16_ohm_m2": 28.6}, "structure": {"cell": {"a": 9.793, "c": 4.891}, "sites": [["Ti", "16k", 0.0807, 0.2202, 0], ["V", "4b", 0, 0.5, 0.25], ["Si", "4a", 0, 0, 0.25], ["Si", "8h", 0.1561, 0.6561, 0]], "relaxed_in": "r²SCAN", "starting_structure": "a calculated one from the Alexandria database"}, "ground_state": {"method": "r²SCAN", "program": "dft", "energy_above_hull_meV_per_atom": 20, "magnetic_order": "none"}, "notes_on_the_results": {"notes": ["The plasma frequency is 1.96 eV in the ab plane and 3.39 along c, with a root mean square of 2.53. On their own k-mesh, these sums have 0.66 states per eV and atom at the Fermi level.", "The resistivity times λ is 28.6 × 10⁻¹⁶ Ω m² in the ab plane and 11.5 along c, with a harmonic mean of 19.2."]}, "run_times": {"this_property": ["r²SCAN single point with band energies, 10 runs (16 atoms, 180 k-points): from 9 s (bands at 42 k-points) to 31 s (bands at 798 k-points) on 16 vCPUs (AMD EPYC), summing to 3.7 min.", "BoltzTraP2, band interpolation and Boltzmann transport, 5 runs (16 atoms, 10 bands): from 3 s (42 irreducible k-points) to 28 s (1,595 irreducible k-points) on 4 vCPUs (AMD EPYC), summing to 49 s.", "Together these used 62 vCPU-minutes."]}}